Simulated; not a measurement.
{"material": "Hf0.5Zr0.5O2 with Sr on 6.25% of the cation sites and compensating vacancies on 3.12% of the O sites, as a (001) film at +2% biaxial strain", "series": ["Hf0.5Zr0.5O2 with n Sr on cation sites and n anion vacancies, in a cell of 32 formula units, as a (001) film at +2% strain: the number n changes", "Hf0.5Zr0.5O2 with 2 Sr on cation sites and 2 anion vacancies, in a cell of 32 formula units, as a (001) film: the strain changes", "Fluorite oxides with 2 Sr on cation sites and 2 anion vacancies, in a cell of 32 formula units, as a (001) film at +2% strain: the host changes", "Hf0.5Zr0.5O2 with 2 X on cation sites and 2 anion vacancies, in a cell of 32 formula units, as a (001) film at +2% strain: the element X changes"], "method": "Plane-wave PAW DFT in our DFT code, with static nuclei, in a neutral periodic cell of 32 formula units, Hf15Zr15Sr2O62. Structures were searched with the learned potential PET-MAD, which also proposed the steps, and relaxed on r²SCAN+rVV10's forces at the k-point (¼, ¼, ¼). Values in r²SCAN, PBEsol and LDA are each relaxed again in that functional, on its own lattice, and HSE06's are single points on the r²SCAN+rVV10 structures. Energies, gaps and charges are taken on four k-points that include Γ, after a search for lower electronic states, which also tries spin in the main method, and in the others if the gap is narrow. A gap is between the last filled and the first empty level there, a defect's included. The smooth cutoff is centred at 570 eV, or 510 eV in HSE06. The film is a bulk cell with no surfaces, whose plane is held at this strain from the same composition's stress-free polar phase (positive is tensile). It can stretch and shear out of that plane. The polar phase's long axis is a, its polar and spacer layers alternate along b, and its polar axis is c. Space groups are those of the pure oxides. The starting state was tested for a plateau by relaxing its atoms further, towards 0.001 eV/Å, and then its cell if they moved, and any fall of over 0.5 meV per formula unit was kept. The reversed states and any minimum on a route weren't tested so. The cations are in one fixed quasi-random arrangement. Coordinations are Hoppe's effective ones, with their weighted bond lengths. The dopants' and vacancies' sites aren't searched again in the reversed state, so it can differ in energy. Uniform reversal is a climbing elastic band on which the rows of anions along c are held in step, as is the ions' net shift along a and b. The atoms are otherwise free. A barrier is its top over the starting state. That top wasn't tested for a second unstable direction, so a lower way may lie beside it. The polarisation is half the charge that a reversal moves along c, by Berry phases. Those phases, and the images' and the reversed state's energies, are at (¼, ¼, ¼). The steepest slope is the field along c at which the band's own path would run downhill throughout. Nothing is relaxed in a field, so it only estimates the intrinsic coercive field. Real films switch by nuclei and moving walls, at lower fields. The free path holds no atoms, and its barrier depends on the cell's size. It was searched with PET-MAD, on which its way between the saddles rests. The other methods have only the saddle that is highest in the main one.", "known_errors": ["The checks against measurements give mean differences, for r²SCAN+rVV10 unless another method is named. Our marks were set beforehand. A value's is in brackets, and changes between compositions or stresses have to be within 50% of their size, with 80% going the right way.", "The polarisation by the tetragonal route, against spontaneous ones inferred from Y-doped HfO2 films: 12% off on 3 values (mark 20%). This met our marks.", "That polarisation, against √3 times the remanent one of (111) HfO2 films with Ce, Y or Zr: 2.1 times as large on 5 values (mark 20%); the changes are 46% off; 2 of 2 go the right way. This missed our marks. A remanent value counts only the part of a film that is polar and switches.", "The steepest slope of a uniform reversal's energy against its polarisation, on the route where it's least, against the coercive fields along c of (111) HfO2 films with Ce, Y or Zr: 7.7 times as large on 5 values (mark 50%). This missed our marks. Films switch by nuclei and moving walls.", "Barriers have no measured values. Other dopants weren't checked, nor the effects of vacancies or strain.", "VASP's r²SCAN+rVV10 differs by 4% on 22 barriers (of 74 meV per formula unit on average).", "In undoped crystals, on 24 barriers (of 106 meV per formula unit on average), the differences from the RPA are 5% for r²SCAN+rVV10, 7% for r²SCAN, 5% for PBEsol, 9% for LDA and 12% for HSE06.", "The free path is searched twice, the second time harder, and the lower sound one is kept. ", "Our DFT code warns that the Berry phases' mesh is coarse, but 2×2×4 k-points changed 15 polarisations by 0.3% at most.", "Another quasi-random arrangement of the dopants changed 48 uniform barriers by 11% on average, and 37 meV per formula unit at most."], "doubts": ["Some of these results are doubtful; see the notes after them."], "starting_state": {"r²SCAN+rVV10": {"a_b_c_A": [5.38, 5.146, 5.053], "angles_deg": [89.9, 90.1, 90.0], "volume_per_cation_site_A3": 34.98, "by_element": {"Sr": {"coordination": 6.3, "bond_A": 2.472, "bader_charge_e": 1.6}, "Hf": {"coordination": 6.5, "bond_A": 2.136, "bader_charge_e": 2.72}, "Zr": {"coordination": 6.3, "bond_A": 2.146, "bader_charge_e": 2.68}, "O": {"coordination": 3.2, "bond_A": 2.145, "bader_charge_e": -1.36}}, "mean_anion_shifts_from_fluorite_A": {"tetragonal_along_a": 0.367, "polar_along_c": 0.253, "antipolar_along_c": 0.259}, "mean_stress_in_the_plane_GPa": 7.5}, "gap_eV": {"r²SCAN+rVV10": 3.91, "HSE06": 5.01}}, "uniform_reversal": {"by the tetragonal structure": {"motion": "The threefold oxygens go back through their fluorite sites, and the same layers end polar.", "no_band_to_a_reversed_state": "In r²SCAN+rVV10 the reversed state relaxed to a structure nearer to the tetragonal phase. It ended 0.34 Å rms from the pure tetragonal phase, with 0 atoms over 0.7 Å from its sites, and 43% of the way to the monoclinic phase.", "r²SCAN+rVV10": {"tetragonal_minimum": "a distorted one, in which only 22% of the Hf and Zr that could have eight bonds keep them", "anions'_mean_travel_against_the_cations_A": 0.207, "effective_charge_of_an_anion_over_that_travel_e": -1.88, "images": {"charge_switched_uC_per_cm2": [0.0, 4.7, 10.4, 18.0, 27.3, 31.2, 34.4], "energy_meV_per_formula_unit": [0.0, 4.8, 12.9, 20.7, 23.1, 21.3, 18.1], "largest_force_left_eV_per_A": 0.04}}, "top": {"r²SCAN+rVV10": {"a_b_c_A": [5.38, 5.146, 5.071], "angles_deg": [90.6, 92.0, 90.0], "volume_per_cation_site_A3": 35.08, "by_element": {"Sr": {"coordination": 7.1, "bond_A": 2.508, "bader_charge_e": 1.6}, "Hf": {"coordination": 6.1, "bond_A": 2.119, "bader_charge_e": 2.72}, "Zr": {"coordination": 6.0, "bond_A": 2.137, "bader_charge_e": 2.68}, "O": {"coordination": 3.1, "bond_A": 2.135, "bader_charge_e": -1.36}}, "mean_anion_shifts_from_fluorite_A": {"tetragonal_along_a": 0.34, "polar_along_c": 0.09, "antipolar_along_c": 0.124}, "mean_stress_in_the_plane_GPa": 6.4}, "gap_eV": {"r²SCAN+rVV10": 4.31, "HSE06": 5.45}}}, "with the layers changing roles": {"motion": "The spacer layers turn polar as the polar ones turn into spacers. Halfway is the Pbcn structure, or the tetragonal one where the antipolar shift vanishes.", "no_band_to_a_reversed_state": "In r²SCAN+rVV10 the reversed state relaxed to a structure nearer to the monoclinic phase. It ended 0.22 Å rms from the pure monoclinic phase, with 0 atoms over 0.7 Å from its sites, and 29% of the way to the tetragonal phase."}, "across the cation planes": {"motion": "The threefold oxygens go on through a plane of cations, by the Pbcm structure. That moves charge the opposite way to the other two routes.", "barrier_meV_per_formula_unit": {"r²SCAN+rVV10": 135.5, "r²SCAN": 149.6, "PBEsol": 135.2, "LDA": 127.9, "HSE06": 164.5}, "polarisation_uC_per_cm2": {"r²SCAN+rVV10": 65.2, "r²SCAN": 67.4, "PBEsol": 65.2, "LDA": 63.6}, "steepest_slope_as_a_field_there_and_back_MV_per_cm": {"r²SCAN+rVV10": [16.6, 16.8], "r²SCAN": [17.5, 17.7], "PBEsol": [16.7, 16.8], "LDA": [16.8, 16.9]}, "reversed_state's_energy_meV_per_formula_unit": {"r²SCAN+rVV10": 1.0, "r²SCAN": 1.1, "PBEsol": 0.9, "LDA": 0.6}, "r²SCAN+rVV10": {"anions'_mean_travel_against_the_cations_A": 0.712, "effective_charge_of_an_anion_over_that_travel_e": -2.06, "images": {"charge_switched_uC_per_cm2": [0.0, 7.7, 18.0, 31.2, 47.5, 65.4, 83.0, 98.9, 112.0, 122.6, 130.4], "energy_meV_per_formula_unit": [0.0, 7.9, 40.0, 84.5, 121.6, 135.5, 122.5, 86.7, 41.2, 8.8, 1.0], "largest_force_left_eV_per_A": 0.03}}, "top": {"r²SCAN+rVV10": {"a_b_c_A": [5.38, 5.146, 4.925], "angles_deg": [90.0, 89.8, 90.0], "volume_per_cation_site_A3": 34.09, "by_element": {"Sr": {"coordination": 6.6, "bond_A": 2.509, "bader_charge_e": 1.6}, "Hf": {"coordination": 6.3, "bond_A": 2.136, "bader_charge_e": 2.71}, "Zr": {"coordination": 6.2, "bond_A": 2.149, "bader_charge_e": 2.67}, "O": {"coordination": 3.1, "bond_A": 2.139, "bader_charge_e": -1.35}}, "mean_anion_shifts_from_fluorite_A": {"tetragonal_along_a": 0.336, "polar_along_c": 0.595, "antipolar_along_c": 0.595}, "mean_stress_in_the_plane_GPa": 8.1}, "gap_eV": {"r²SCAN+rVV10": 3.79, "HSE06": 4.9}}}}, "lowest_free_path_found": {"search": "PET-MAD relaxed 2 paths, towards 1 reversed state. The one that was kept, by its r²SCAN+rVV10 top, began as the route across the cation planes, taken by single rows of oxygen. It has 11 high summits in PET-MAD, of which r²SCAN+rVV10 refined 1.", "barrier_meV_per_formula_unit": {"r²SCAN+rVV10": 29.5, "r²SCAN": 29.1, "PBEsol": 26.0, "LDA": 27.9, "HSE06": 28.9}, "PET-MAD": {"deepest_well_on_the_way_under_both_polar_states_meV_per_formula_unit": 31}, "r²SCAN+rVV10": {"barrier_eV_per_cell": 0.94, "barrier_over_the_lowest_uniform_one": 0.22, "rows_of_oxygen_at_the_top": {"under a fifth of the way": 0, "on their way": 2, "over four fifths of the way": 6}}, "top": {"r²SCAN+rVV10": {"a_b_c_A": [5.38, 5.146, 5.07], "angles_deg": [92.7, 89.7, 90.0], "volume_per_cation_site_A3": 35.06, "by_element": {"Sr": {"coordination": 6.3, "bond_A": 2.479, "bader_charge_e": 1.61}, "Hf": {"coordination": 6.4, "bond_A": 2.135, "bader_charge_e": 2.72}, "Zr": {"coordination": 6.4, "bond_A": 2.15, "bader_charge_e": 2.68}, "O": {"coordination": 3.2, "bond_A": 2.146, "bader_charge_e": -1.36}}, "mean_anion_shifts_from_fluorite_A": {"tetragonal_along_a": 0.25, "polar_along_c": 0.861, "antipolar_along_c": 0.849}, "mean_stress_in_the_plane_GPa": 7.8}, "gap_eV": {"r²SCAN+rVV10": 4.22, "HSE06": 5.33}}}, "changes": {"from": "Hf0.5Zr0.5O2 with Sr on 6.25% of the cation sites and compensating vacancies on 3.12% of the O sites, as a (001) film at 0% biaxial strain", "the barrier to uniform reversal across the cation planes, in meV per formula unit": {"r²SCAN+rVV10": 2.4, "r²SCAN": 7.6, "PBEsol": 1.5, "LDA": -5.6, "HSE06": 8.8, "methods_agree_on_the_sign": "no"}, "the barrier on the lowest free path found, in meV per formula unit": {"r²SCAN+rVV10": 4.7, "r²SCAN": -0.9, "PBEsol": -1.0, "LDA": 3.0, "HSE06": -6.2, "methods_agree_on_the_sign": "no"}, "the polarisation that reverses across the cation planes, in μC/cm²": {"r²SCAN+rVV10": 2.9, "r²SCAN": 3.8, "PBEsol": 2.6, "LDA": 1.1, "methods_agree_on_the_sign": "yes"}}, "r²SCAN+rVV10_structure_at_the_top_across_the_cation_planes": {"cell_A": [[10.76, 0.0, 0.0], [0.0, 10.293, 0.0], [0.042, 0.001, 9.849]], "fractional_positions": {"Sr": "0.0001 0.9943 0.9822; 0.2496 0.4938 0.2220", "Hf": "0.0176 0.0045 0.4767; 0.9819 0.2398 0.7214; 0.0231 0.5027 0.4706; 0.9944 0.7375 0.2380; 0.2655 0.2348 0.4943; 0.2683 0.7401 0.4800; 0.4941 0.2450 0.2293; 0.4899 0.2285 0.7193; 0.5097 0.5201 0.9882; 0.5127 0.5145 0.4695; 0.4847 0.7471 0.2317; 0.7384 0.0160 0.7327; 0.7640 0.2467 0.9728; 0.7676 0.2471 0.4764; 0.7553 0.7436 0.9748", "Zr": "0.9825 0.2461 0.2395; 0.0120 0.5201 0.9726; 0.9852 0.7337 0.7099; 0.2370 0.0200 0.2331; 0.2269 0.0021 0.7311; 0.2552 0.2369 0.9670; 0.2333 0.5032 0.7247; 0.2670 0.7456 0.9644; 0.5118 0.0152 0.9772; 0.5233 0.0056 0.4736; 0.4831 0.7467 0.7265; 0.7399 0.0182 0.2170; 0.7381 0.5143 0.2277; 0.7263 0.5042 0.7272; 0.7611 0.7308 0.4829", "O": "0.1350 0.1706 0.1100; 0.1304 0.1545 0.3573; 0.1205 0.1404 0.6018; 0.1229 0.1565 0.8430; 0.0388 0.4288 0.2499; 0.1913 0.4137 0.4815; 0.0540 0.4219 0.7149; 0.1858 0.4228 0.9543; 0.1126 0.6737 0.0942; 0.1258 0.6562 0.3603; 0.1295 0.6393 0.6001; 0.1197 0.6537 0.8473; 0.0626 0.9232 0.2522; 0.1959 0.9227 0.4875; 0.0566 0.9152 0.7182; 0.2099 0.9277 0.9522; 0.3767 0.1084 0.1034; 0.3741 0.1148 0.3503; 0.3815 0.0972 0.5996; 0.3791 0.1135 0.8504; 0.4270 0.3390 0.4268; 0.3124 0.3206 0.7045; 0.4128 0.3492 0.0466; 0.3860 0.6330 0.0969; 0.3886 0.6208 0.3558; 0.3753 0.5959 0.6006; 0.3742 0.5935 0.8520; 0.3162 0.8434 0.2382; 0.4459 0.8292 0.4915; 0.3033 0.8175 0.7247; 0.4476 0.8344 0.9513; 0.6235 0.1579 0.1029; 0.6287 0.1525 0.3519; 0.6281 0.1471 0.5989; 0.6199 0.1521 0.8528; 0.5582 0.4349 0.2294; 0.6856 0.4242 0.4831; 0.5523 0.4122 0.7245; 0.6820 0.4253 0.9723; 0.6249 0.6575 0.1007; 0.6300 0.6527 0.3499; 0.6226 0.6458 0.6039; 0.6210 0.6491 0.8525; 0.5642 0.9275 0.2337; 0.6980 0.9150 0.4737; 0.5657 0.9240 0.7191; 0.6910 0.9337 0.9782; 0.8632 0.1328 0.1071; 0.8771 0.0957 0.3526; 0.8752 0.0955 0.6011; 0.8612 0.1214 0.8472; 0.8011 0.3333 0.2544; 0.9456 0.3198 0.4780; 0.8038 0.3281 0.7083; 0.9313 0.3447 0.9675; 0.8721 0.6088 0.1008; 0.8730 0.6122 0.3527; 0.8706 0.5959 0.6026; 0.8746 0.6133 0.8535; 0.8383 0.8471 0.1587; 0.9383 0.8228 0.4936; 0.8210 0.8390 0.7766"}}, "notes_on_the_results": {"doubts": ["In PET-MAD the free path passes through a structure 31 meV per formula unit below both polar states. The barrier that is given counts from the start, and the climb out of that structure is larger."]}, "run_times": ["tighter r²SCAN+rVV10 relaxations of the phases in our DFT code, 6 runs (94 atoms): 55 to 80 s each on 8 vCPUs (AMD EPYC, AMD EPYC 9755).", "one route's r²SCAN+rVV10 relaxations and elastic bands in our DFT code, with starts and steps from PET-MAD, 3 runs (94 atoms): 420 to 1,776 s each on 8 vCPUs (AMD EPYC 9755).", "a search for paths with PET-MAD, and its r²SCAN+rVV10 saddles in our DFT code, 2 runs (94 atoms): 856 to 957 s each on 16 vCPUs (AMD EPYC 9755).", "r²SCAN+rVV10 single points in our DFT code, with a search for lower electronic states and Bader charges (94 atoms): 1,742 s on 8 vCPUs (AMD EPYC 9755).", "the phases, bands and saddle relaxed again in r²SCAN, in our DFT code, with steps from PET-MAD (94 atoms): 1,046 s on 8 vCPUs (AMD EPYC 9755).", "tighter r²SCAN relaxations of the phases in our DFT code (94 atoms): 464 s on 8 vCPUs (AMD EPYC 9755).", "r²SCAN single points in our DFT code, with a search for lower electronic states (94 atoms): 983 s on 8 vCPUs (AMD EPYC 9755).", "the phases, bands and saddle relaxed again in PBEsol, in our DFT code, with steps from PET-MAD (94 atoms): 555 s on 8 vCPUs (AMD EPYC 9755).", "tighter PBEsol relaxations of the phases in our DFT code (94 atoms): 224 s on 8 vCPUs (AMD EPYC 9755).", "PBEsol single points in our DFT code, with a search for lower electronic states (94 atoms): 184 s on 8 vCPUs (AMD EPYC 9755).", "the phases, bands and saddle relaxed again in LDA, in our DFT code, with steps from PET-MAD (94 atoms): 759 s on 8 vCPUs (AMD EPYC 9755).", "tighter LDA relaxations of the phases in our DFT code (94 atoms): 288 s on 8 vCPUs (AMD EPYC 9755).", "LDA single points in our DFT code, with a search for lower electronic states (94 atoms): 203 s on 8 vCPUs (AMD EPYC 9755).", "HSE06 single points in our DFT code, with a search for lower electronic states, 2 runs (94 atoms): 14 to 67 s each on one H100.", "r²SCAN+rVV10 single points in our DFT code, with a search for lower electronic states and Berry phases (94 atoms): 1,473 s on 8 vCPUs (AMD EPYC 9755).", "r²SCAN single points in our DFT code, with a search for lower electronic states and Berry phases (94 atoms): 981 s on 8 vCPUs (AMD EPYC 9755).", "PBEsol single points in our DFT code, with a search for lower electronic states and Berry phases (94 atoms): 195 s on 8 vCPUs (AMD EPYC 9755).", "LDA single points in our DFT code, with a search for lower electronic states and Berry phases (94 atoms): 180 s on 8 vCPUs (AMD EPYC 9755)."]}